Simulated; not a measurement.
{"formula": "CuGa5Te8", "space_group": "P-42m", "property": "refractive index and optical absorption", "method": {"name": "r²SCAN+rVV10 by independent particles, moved to HSE06's gap, without excitons, local fields, phonons or spin–orbit coupling", "program": "dft", "known_error": "In our tests on 54 crystals with direct gaps over 1.2 eV, it missed the refractive index measured below the gap by 3% on average, while Abbe numbers were about a quarter too high, and absorption near the edge was often only half the measured."}, "notes": ["If p, d or f levels of Te form a band edge, spin–orbit coupling mixes them, which can brighten a weak or forbidden transition, though not one that parity forbids, and can shrink the spread between polarisations.", "The onsets share the error of HSE06's gap. In our tests on 80 compounds of Cu or Ag, HSE06 missed the measured gap by 0.35 eV on average, and was usually too narrow.", "The remaining notes are on the crystal's structure and ground state.", "r²SCAN+rVV10 puts Cu's and Ag's filled d levels too high, so such a compound's gap is typically 0.6 to 1.1 eV too narrow, and can close.", "With spin–orbit coupling a gap in r²SCAN+rVV10 is usually too narrow, so it needn't be nearer the real one than the gap without."], "caution": "Some of these results are doubtful; see the notes after them.", "values": {"refractive_index_at_long_wavelengths": 3.17, "electronic_permittivity": 10.1, "refractive_index_at_589_nm": 3.61, "refractive_index_at_589_nm_by_polarisation": {"across c": 3.42, "along c": 3.97}, "birefringence_at_long_wavelengths": 0.096, "birefringence_at_589_nm": 0.543, "abbe_number": null, "onset_of_direct_absorption_at_1_per_μm_eV": 1.21, "onset_above_band_gap_eV": 0.21, "onset_of_direct_absorption_at_10_per_μm_eV": 1.99, "direct_absorption_at_589_nm_per_μm": 10, "efficiency_of_an_ideal_solar_cell_0.5_μm_thick_by_direct_absorption_percent": 25.6}, "structure": {"cell": {"a": 5.9, "c": 11.951}, "sites": [["Cu", "1a", 0, 0, 0], ["Ga", "1b", 0.5, 0.5, 0.5], ["Ga", "4m", 0, 0.5, 0.2437], ["Te", "4n", 0.2311, 0.2311, 0.3838], ["Te", "4n", 0.261, 0.261, 0.8867]], "relaxed_in": "r²SCAN+rVV10", "starting_structure": "a calculated one from the Materials Project"}, "ground_state": {"method": "r²SCAN+rVV10", "program": "dft", "energy_above_hull_meV_per_atom": 7, "magnetic_order": "none"}, "notes_on_the_results": {"notes": ["Every transition is moved up by 0.45 eV, which makes the least direct gap 1.00 eV, as in HSE06. That is also its band gap.", "The transition across r²SCAN+rVV10's least direct gap, at Γ, is weak: its Kane energy 2|p|²/m is 0.01 eV, as a mean over polarisations (0.02 across c and 0.00 along c). That is summed over the 2 transitions within about 0.03 eV of the lowest. The first transition at that point whose mean Kane energy is 1 eV or more lies 0.13 eV higher.", "Some polarisation reaches 1 per μm at 1.18 eV, and at 1.33 eV all of them do, a spread of 0.15 eV. By axis, it is first reached at 1.18 eV across c and 1.33 eV along c.", "Up to 8 eV, the mean ε₂, smoothed by 0.1 eV, has a peak of 15 at 4.7 eV.", "Light of 589 nm lies above the direct gap, so the index there is the real part of a complex one, which we haven't tested and which can change fast with the wavelength. The mean index doesn't rise from 656 nm to 486, where it is 3.64 and 3.63, so it has no Abbe number.", "Sunlight (AM1.5G) offers 48.3 mA/cm² above the band gap of 1.00 eV, of which a film 500 nm thick on a mirror, with no reflection at its front, absorbs 39.5. With only the radiative loss of a perfect absorber with that gap, a film's efficiency would be 25.6%.", "Spin–orbit coupling, which is left out, narrows the least direct gap by 0.24 eV, and may move the onsets by as much.", "The remaining notes are on the crystal's structure and ground state.", "The crystal lies 7 meV per atom above another structure of this formula, one built by analogy with a form of CuIn₅Te₈, in space group C2."]}, "run_times": {"this_property": ["HSE06 single point with band energies (14 atoms, 75 k-points, bands at 5 k-points): 31 s on 16 vCPUs (Intel Xeon 6975P-C).", "HSE06 single point (14 atoms, 75 k-points): 90 s on 16 vCPUs (AMD EPYC).", "r²SCAN+rVV10 single point with independent-particle optics (14 atoms, 72 k-points, 180 bands, k·p interpolation between the k-points): 90 s on 4 vCPUs (AMD EPYC).", "r²SCAN+rVV10 single point with independent-particle optics (14 atoms, 72 k-points, 1 k-point for the optics, 23 empty bands): 55 s on 4 vCPUs (AMD EPYC).", "Together these used 42 vCPU-minutes."]}}